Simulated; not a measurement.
{"formula": "Ba2Pd6GeBi", "space_group": "C2/m", "property": "Bader charges", "method": {"name": "r²SCAN, with Bader's analysis of the density", "program": "our DFT code", "known_error": "In our tests on over 100 crystals, our DFT code's and VASP's mean charges of an element differed by 0.01 e in the median, and by about 0.3 e at most, in perchlorates, where our DFT code's match a calculation with all the electrons."}, "notes": ["Sites are numbered by element in the order of the structure's list, and are given only where an element's atoms differ by 0.05 e or more.", "A Bader charge is not an oxidation state: in a salt it's usually smaller, and in an alloy it also counts how the atoms share the space.", "Our own script averages the atoms' charges, and gives any maximum of the density on a bond between two like atoms of a non-metal or metalloid to those atoms.", "Electrons between the atoms, as in an electride, count as an atom's unless the density has a maximum there.", "The values leave out spin–orbit coupling."], "structure": {"cell": {"a": 12.269, "b": 5.762, "c": 8.576, "beta": 129.02}, "sites": [["Ba", "4i", 0.2558, 0, 0.7152], ["Pd", "4i", 0.2442, 0, 0.112], ["Pd", "8j", 0.0288, 0.2435, 0.7912], ["Ge", "2a", 0, 0, 0], ["Bi", "2d", 0, 0.5, 0.5]], "relaxed_in": "r²SCAN", "starting_structure": "a calculated one from the Alexandria database"}, "values": {"mean_charges_e": {"Ba": 1.35, "Pd": -0.47, "Ge": 0.23, "Bi": -0.12}, "charges_of_unlike_sites_e": {"Pd1": -0.41, "Pd2": -0.5}, "mean_basin_volumes_Å3": {"Ba": 27.3, "Pd": 22.4, "Ge": 17.1, "Bi": 29.4}}, "ground_state": {"method": "r²SCAN", "program": "our DFT code", "energy_above_hull_meV_per_atom": 33, "magnetic_order": "none"}, "run_times": {"this_property": ["Our DFT code, r²SCAN single point with Bader charges (10 atoms, 384 k-points): 21 s on 16 vCPUs (AMD EPYC)."]}}